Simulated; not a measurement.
{"formula": "La2Mg4CoCu", "space_group": "Amm2", "property": "a calculation that gave no result", "of": {"calculation": "a calculation of field gradients", "settings": {"element": "Cu", "spin_orbit": false}}, "method": {"name": "a calculation of field gradients, for the crystal as relaxed in r²SCAN", "program": "dft"}, "notes": ["The remaining notes are on the crystal's structure and ground state.", "r²SCAN puts the magnetic metals Cr, Fe and Co too low in energy beside many of their compounds, so one that has been made can seem unstable, most of all where that element is among its competing phases."], "caution": "The crystal's structure or ground state is in some doubt; see the notes after the results.", "structure": {"cell": {"a": 8.03, "b": 4.525, "c": 10.111}, "sites": [["La", "2a", 0, 0, 0], ["La", "2b", 0.5, 0, 0.0912], ["Mg", "4c", 0.1925, 0, 0.6964], ["Mg", "4c", 0.2983, 0, 0.3784], ["Co", "2a", 0, 0, 0.2247], ["Cu", "2b", 0.5, 0, 0.8067]], "relaxed_in": "r²SCAN", "starting_structure": "a calculated one from the Open Quantum Materials Database"}, "ground_state": {"method": "r²SCAN", "program": "dft", "energy_above_hull_meV_per_atom": 53, "magnetic_order": "antiferromagnetic"}, "notes_on_the_results": {"notes": ["The electrons settled in another state when they were calculated again.", "The remaining notes are on the crystal's structure and ground state.", "Only some starts reach its moments, and DFT often gives such a metal moments that the real one lacks, so this one's may not be real."]}, "run_times": {"this_calculation": ["r²SCAN single point with electric field gradients, 2 runs (16 atoms, 528 k-points, spin-polarised): 9.2 to 14 min each on 16 vCPUs (AMD EPYC)."]}}